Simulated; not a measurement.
{"step": "Rh(CH2CHCH2)(CO)2* → Rh(CH2CHCH)(CO)2* + H*", "face": "Rh(100)", "about": "Part of a network of reactions for the thermal atomic layer deposition of Rh on itself. The slab was cut from the crystal at rev-vdW-DF2's lattice (a = 3.811 Å), and is 7.6 Å thick, with its lowest 60% of atoms held. In rev-vdW-DF2 its surface energy is 14% above that of the lowest face that was tried, (111). In rev-vdW-DF2's tests of this slab with Cl, CO and an adatom, a finer k-mesh than the energies' moved an energy of adsorption by up to 0.01 eV (0.6%), a wider cell (where the site was the same) by 0.007 eV (0.4%), and more held layers by 0.02 eV (1.1%), where the percentages are of those energies' mean size.", "method": "Plane-wave PAW DFT in our DFT code. rev-vdW-DF2 made the structures and vibrations, from starts that learned potentials proposed, and r²SCAN+rVV10, optB88-vdW and RPBE are single points on those structures. optB88-vdW is close kin to rev-vdW-DF2, so their agreement shows little, and RPBE has no dispersion, so it binds large fragments too weakly. A star marks what is adsorbed. Each fragment is alone in its cell on a clean face, where a film that grows is crowded and rough. Energies are electronic, with no zero-point energy unless they say so. The slab is Rh80, with its lowest 48 atoms held, in a cell of 1.16 nm² by 25 Å, with a dipole correction. Its k-mesh is 2×2 shifted for structures and 3×3 for energies, which are extrapolated from a Gaussian smearing of 0.2 eV. Each energy had a search for lower electronic states. rev-vdW-DF2's also tested for a magnet, and the other methods have spin only where it found one. Wavenumbers are with the slab held still, so by the reduced mass the stretch of a bond to one of its atoms is too low, by up to about half where that atom is much the lighter. Reactants and products are each at their lowest found, and apart, from runs that aren't among those timed here. For a metal complex that any cycle doses, a whole silane, H2, O2, O3 and N2O, that is only among the forms in which it lands from the gas. Free molecules and solids were relaxed in rev-vdW-DF2 too, in cells and meshes of their own, and each method has one cutoff for them and the slab. Atoms count as bonded within 1.22 times the sum of their covalent radii plus 0.1 Å, and hollows of different stacking aren't told apart.", "search": "The learned potential PET-MAD began 18 scans and 40 guesses with the bonds half made, and refined the lowest, which it also tried at 24 other places. Another learned potential climbed from 32 copies of the lowest tops. DFT tried 4 of the lowest paths, and a lower one may exist. Moves between sites and conformers are taken to be faster than the step. One calculator jumped between all these structures, which is the likely cause of any warning on its trajectory's energy.", "known_errors": ["Against 15 barriers of small molecules on Ru, Rh, Ir and NiAl, derived from measurements (three are those of functionals that match molecular beams, one of them RPBE), the mean absolute error was 0.41 eV (46% of the mean size) in rev-vdW-DF2, 0.50 (55%) in r²SCAN+rVV10, 0.35 (39%) in optB88-vdW and 0.16 (18%) in RPBE. On average rev-vdW-DF2 put the 7 from the gas 0.56 eV (77%) too low, the 5 splittings on the surface 0.29 eV (31%) too low and the 3 recombinations 0.28 eV (22%) too high. In rev-vdW-DF2, 29 differences between them of over 0.2 eV (0.87 on average) were 58% off, and 86% had the right sign. So rev-vdW-DF2 missed our pass mark (0.2 eV and 25%, with differences under 50% off and 85% right in sign). RPBE met it. Trends between faces are barely tested. No measured case had a halogen, a precursor or a large ligand, or was on Mo or a silicide.", "In all 26 whole reactions that were checked against tabulated enthalpies (of metal halides, carbonyls and RuO₄), all four methods put the way from the gaseous precursor to the film too far uphill, by a mean 1.6 to 1.9 eV a molecule (47% to 57% of the mean size). Their spread doesn't show this error, and how it's shared among the steps is unknown.", "A random 162 steps were searched again on PET-MAD alone, about three times as hard and from another seed. In rev-vdW-DF2 its top was over 0.1 eV lower (about 14% of a typical barrier) in 24, and that much higher in 11. Only 10 of the lower ones were converged saddles that lead to the products, and those were at most 0.5 eV lower.", "As a test of the program alone, VASP made r²SCAN+rVV10 single points on the same structures for 1099 steps of smaller fragments without spin. Its barriers differed from our DFT code's by a mean 0.004 eV (0.6% of their mean size), and by at most 0.03."], "outcome": "The top is a saddle that was converged on DFT's forces, with a negative curvature along its mode. DFT relaxations from its two sides gave the structures before and after it. Those could stop at 0.05 eV/Å, so either may be a shelf and no true minimum.", "top_above_the_reactants_eV": {"rev-vdW-DF2": 0.33, "r²SCAN+rVV10": 0.34, "optB88-vdW": 0.37, "RPBE": 0.38, "range": "0.05 eV, 14% of their mean size (0.04 eV without RPBE)"}, "top_above_the_free_molecule_eV": {"rev-vdW-DF2": -3.4, "r²SCAN+rVV10": -4.02, "optB88-vdW": -3.22, "RPBE": -1.34, "range": "2.68 eV, 89% of their mean size (0.80 eV without RPBE)", "signs": "agree"}, "reaction_energy_eV": {"rev-vdW-DF2": -0.23, "r²SCAN+rVV10": -0.26, "optB88-vdW": -0.24, "RPBE": -0.13, "range": "0.13 eV, 60% of their mean size (0.03 eV without RPBE)", "signs": "agree"}, "rates": {"about": "By transition-state theory, at kT/h over the highest in free energy of the top and the two sides, with no tunnelling, diffusion or count of equivalent paths. Where two fragments meet, a constant is per site, and is to be multiplied by both coverages. The adsorbate's atoms vibrate harmonically on a rigid slab, with imaginary modes and those under 50 cm⁻¹ raised to that, which understates the entropy of what is loosely bound.", "°C": [200, 300, 400], "forward": {"rev-vdW-DF2_zero_point_change_to_the_top_eV": -0.13, "rev-vdW-DF2_prefactor_over_the_top_at_300_°C_per_s": "7.1e+12", "log10_rate_constant_per_s": {"rev-vdW-DF2": [10.6, 11.0, 11.4], "r²SCAN+rVV10": [10.5, 11.0, 11.3], "optB88-vdW": [10.2, 10.7, 11.1], "RPBE": [10.1, 10.6, 11.0], "range": [0.5, 0.4, 0.4], "range_without_RPBE": [0.4, 0.3, 0.3]}}, "backward": {"rev-vdW-DF2_zero_point_change_to_the_top_eV": 0.02, "rev-vdW-DF2_prefactor_over_the_top_at_300_°C_per_s": "3.3e+12", "log10_rate_constant_per_s": {"rev-vdW-DF2": [6.3, 7.4, 8.2], "r²SCAN+rVV10": [5.9, 7.1, 7.9], "optB88-vdW": [5.8, 7.0, 7.9], "RPBE": [6.8, 7.8, 8.6], "range": [1.0, 0.8, 0.7], "range_without_RPBE": [0.5, 0.4, 0.3]}}, "from_the_gas": {"about": "Of an ideal gas that is trapped at every collision, and then either leaves or takes this step, on 15 sites a nm².", "collisions_per_site_and_s_at_10_Pa": [5700.0, 5200.0, 4800.0], "log10_chance_per_collision": {"rev-vdW-DF2": [0.0, 0.0, 0.0], "r²SCAN+rVV10": [0.0, 0.0, 0.0], "optB88-vdW": [0.0, 0.0, 0.0], "RPBE": [0.0, 0.0, 0.0], "range": [0.0, 0.0, 0.0], "range_without_RPBE": [0.0, 0.0, 0.0]}}}, "in_rev-vdW-DF2": {"apart": {"Rh(CH2CHCH2)(CO)2*": "Rh to 4 Rh; C to 2 Rh (×2); H to 1 Rh; C to 1 Rh", "Rh(CH2CHCH)(CO)2*": "Rh to 4 Rh; C to 1 Rh (×5)", "H*": "H to 2 Rh"}, "along_the_path": {"before": {"eV_against_the_top_on_the_structures_mesh": -0.34, "parting_C7–H8_Å": 1.14, "bonded": "Rh to 4 Rh; C to 2 Rh (×2); H to 1 Rh; C to 1 Rh"}, "top": {"eV_against_the_top_on_the_structures_mesh": 0.0, "parting_C7–H8_Å": 1.62, "bonded": "Rh to 4 Rh; C to 2 Rh (×2); H to 1 Rh; C to 1 Rh"}, "after": {"eV_against_the_top_on_the_structures_mesh": -0.52, "parting_C7–H8_Å": 2.8, "bonded": "Rh to 4 Rh; C to 2 Rh (×2); H to 2 Rh; C to 1 Rh"}}, "at_the_top": {"bonds_to_the_slab_Å": {"Rh1–Rh(s)": [2.58, 2.65, 2.74, 2.75], "C7–Rh(s)": [2.08, 2.08], "H8–Rh(s)": [1.61], "C10–Rh(s)": [2.06, 2.09], "C12–Rh(s)": [1.99]}, "own_bonds_Å": {"Rh1–C2": 2.15, "Rh1–C5": 2.23, "C2–C5": 1.42, "C5–C7": 1.48, "Rh1–C10": 2.07, "C10–O11": 1.2, "Rh1–C12": 2.05, "C12–O13": 1.18}, "bader_charge_e": -0.53, "bader_charges_e": {"Rh1": 0.3, "C2": -0.1, "C5": -0.07, "C7": -0.2, "C10": 0.66, "O11": -1.07, "C12": 0.82, "O13": -1.09}, "work_function_eV": {"clean": 5.37, "with_it": 5.15}, "d_band_centre_of_the_bonded_atoms_when_clean_eV": -1.69, "largest_move_of_a_slab_atom_Å": 0.19, "wavenumbers_cm-1": "782i 47 78 105 111 144 148 181 196 199 261 290 329 350 358 366 372 385 401 409 498 590 704 846 862 914 932 1074 1148 1188 1336 1444 1642 1816 1878 2865 3017 3049 3102", "structure_Å": "Rh1 0.00 0.00 1.89; C2 -0.92 -1.07 3.50; H3 -0.64 -0.54 4.42; H4 -0.67 -2.14 3.48; C5 -1.99 -0.60 2.70; H6 -2.48 0.35 2.94; C7 -2.59 -1.49 1.69; H8 -4.17 -1.14 1.79; H9 -2.59 -2.54 2.03; C10 0.02 2.05 1.59; O11 0.07 2.83 2.51; C12 1.73 -1.07 2.10; O13 2.45 -1.36 2.99; Rh(s) 1.52 -1.26 0.13; Rh(s) 1.42 1.55 0.12; Rh(s) -1.33 -1.24 0.06; Rh(s) -1.29 1.59 0.08; Rh(s) -3.99 -1.17 0.19"}}, "doubts": ["Some of these results are doubtful; see the notes after them."], "notes_on_the_results": {"doubts": ["On PET-MAD the molecule broke as it landed in 22 of 112 tries, so it probably also has a faster way to split than this one."]}, "run_times": ["a search for a fragment's poses with the learned potential PET-MAD (93 atoms): 1,747 s on 16 vCPUs (AMD EPYC).", "a search for a step's saddles with the learned potential PET-MAD (93 atoms): 1,206 s on 16 vCPUs (AMD EPYC).", "rev-vdW-DF2 search for a saddle and its ends in our DFT code, with the learned potential PET-MAD choosing the steps, 2 runs (93 atoms): 773 to 1,252 s each on 16 vCPUs (AMD EPYC).", "rev-vdW-DF2 relaxation of a slab in our DFT code (80 atoms): 67 s on 16 vCPUs (Intel Xeon).", "rev-vdW-DF2 single point on a slab in our DFT code, with a search for lower electronic states, 3 runs (80 to 93 atoms): 36 to 691 s each on 16 vCPUs (AMD EPYC).", "r²SCAN+rVV10 single point on a slab in our DFT code, with a search for lower electronic states, 2 runs (80 to 93 atoms): 157 to 185 s each on 16 vCPUs (AMD EPYC).", "optB88-vdW single point on a slab in our DFT code, with a search for lower electronic states, 2 runs (80 to 93 atoms): 100 to 129 s each on 16 vCPUs (Intel Xeon).", "RPBE single point on a slab in our DFT code, with a search for lower electronic states, 2 runs (80 to 93 atoms): 79 to 153 s each on 16 vCPUs (Intel Xeon).", "searches for saddles and their ends with a learned potential, and not DFT (93 atoms): 23 s on one shared H100.", "rev-vdW-DF2 force constants of an adsorbate by finite differences in our DFT code, 3 runs (93 atoms): 719 to 1,119 s each on 16 vCPUs (AMD EPYC, Intel Xeon)."]}